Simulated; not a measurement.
{"formula": "Cs2CeW3O12", "space_group": "R-3m", "property": "band gap", "method": {"name": "HSE06, without phonons or spin–orbit coupling, but for the values that name the coupling", "program": "dft", "known_error": "In our three tests on gaps that end in an empty f level, HSE06 without spin–orbit coupling lay 0 to 1.1 eV above the measured optical gap."}, "notes": ["The change that spin–orbit coupling makes to the gap is from HSE06 made self-consistent with it.", "Coordinates of k are in the reciprocal axes of the conventional cell."], "structure": {"cell": {"a": 7.368, "c": 19.048}, "sites": [["Cs", "6c", 0, 0, 0.38], ["Ce", "3a", 0, 0, 0], ["W", "9d", 0.5, 0, 0.5], ["O", "18h", 0.1221, 0.8779, 0.1788], ["O", "18h", 0.1417, 0.8583, 0.9308]], "relaxed_in": "r²SCAN", "starting_structure": "a calculated one from the Alexandria database"}, "values": {"band_gap_eV": 3.31, "gap_type": "direct", "valence_top_at": "zone-boundary point k = (0, 0, 1.5)", "conduction_bottom_at": "zone-boundary point k = (0, 0, 1.5)", "least_direct_gap_eV": 3.31, "band_gap_with_spin_orbit_eV": 3.23, "least_direct_gap_with_spin_orbit_eV": 3.23}, "ground_state": {"method": "r²SCAN", "program": "dft", "energy_above_hull_meV_per_atom": 49, "band_gap_eV": 2.13, "band_gap_with_spin_orbit_eV": 2.01, "magnetic_order": "none"}, "run_times": {"this_property": ["HSE06 single point with band energies, 2 runs (18 atoms): 28 s (16 k-points, bands at 1 k-point) and 37 s (3×3×3 k-mesh, bands at 3 k-points) on 16 vCPUs (AMD EPYC).", "HSE06+SOC single point with band energies (18 atoms, 16 k-points, bands at 1 k-point): 2.3 min on 16 vCPUs (Intel Xeon).", "Together these used 54 vCPU-minutes."]}}